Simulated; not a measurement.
{"material": "amorphous Co₈₆Zr₈B₆", "nominal_atomic_percent": {"B": 6.0, "Co": 86.0, "Zr": 8.0}, "how_its_cells_were_made": "The learned potential PET-OMat-S 1.0 cooled 4 melts of about 100 atoms (starting temperature 2900 to 3500 K) at 79 to 97 K/ps, with its pressure corrected to DFT's, to 45% of their starting temperature, and then to 300 K in a few ps. VASP, in r²SCAN at one k-point, with collinear spin from a ferromagnetic start, then relaxed each glass's atoms and volume at 0 K. So fast a quench leaves more disorder than a real glass has, and the composition may really crystallise or unmix.", "cell": "Number 4 of 4. One cell's values scatter about the glass's.", "atoms_in_the_cell": {"B": 6, "Co": 86, "Zr": 8}, "structure": {"method": "A learned potential's quench, relaxed in r²SCAN by VASP.", "cubic_cell_side_angstrom": 10.469, "positions_angstrom": {"B": [[8.13, 5.83, 4.99], [9.76, 9.84, 1.54], [6.58, 6.19, 10.41], [5.64, 9.65, 0.46], [8.01, 2.9, 4.99], [4.69, 2.71, 0.33]], "Co": [[4.1, 9.78, 6.79], [1.04, 5.62, 4.79], [8.31, 9.34, 5.65], [10.21, 5.15, 0.44], [7.78, 2.99, 8.27], [8.4, 6.84, 0.51], [2.06, 1.41, 6.66], [6.36, 10.37, 5.19], [1.42, 4.0, 7.12], [1.32, 0.25, 4.5], [9.87, 2.77, 6.69], [6.47, 0.9, 1.5], [2.17, 1.06, 2.4], [3.12, 7.41, 2.14], [4.8, 8.91, 9.05], [4.56, 3.68, 3.99], [8.93, 5.75, 2.71], [10.3, 8.19, 6.73], [3.18, 7.21, 4.59], [8.45, 9.32, 7.89], [7.41, 9.09, 1.25], [2.64, 1.84, 0.14], [3.96, 7.47, 7.06], [1.22, 5.95, 8.82], [5.53, 3.93, 7.94], [2.01, 5.44, 0.91], [7.12, 7.91, 9.26], [5.36, 9.75, 2.78], [6.52, 1.86, 3.77], [6.09, 2.87, 5.86], [2.77, 0.17, 8.65], [0.63, 0.4, 0.17], [6.97, 4.47, 4.04], [4.38, 1.5, 2.16], [1.33, 3.75, 9.64], [1.88, 9.49, 6.46], [9.59, 7.12, 4.63], [0.89, 6.84, 2.78], [10.02, 5.7, 6.63], [1.2, 8.24, 4.65], [0.4, 9.69, 8.55], [8.66, 0.82, 0.68], [5.0, 6.08, 3.49], [5.8, 4.37, 10.19], [7.94, 4.4, 6.47], [3.37, 5.21, 7.83], [5.8, 3.44, 1.97], [4.42, 5.54, 1.29], [9.72, 4.41, 8.54], [3.25, 2.53, 8.46], [0.78, 2.76, 1.33], [5.19, 6.44, 8.88], [3.82, 3.17, 6.35], [9.41, 1.49, 4.57], [9.61, 2.69, 10.19], [2.26, 8.26, 8.51], [7.99, 10.45, 3.09], [10.26, 0.32, 6.49], [3.16, 9.39, 3.57], [8.06, 4.46, 0.11], [1.76, 6.75, 6.68], [3.12, 3.43, 1.85], [9.46, 7.01, 8.71], [2.78, 5.26, 3.16], [9.36, 8.04, 2.26], [0.79, 1.78, 8.57], [9.51, 4.28, 4.62], [3.21, 5.11, 5.48], [7.95, 1.28, 6.38], [10.35, 0.99, 2.54], [6.93, 2.28, 10.22], [3.3, 6.95, 10.05], [5.43, 7.66, 0.89], [6.75, 5.55, 1.88], [3.57, 4.34, 9.94], [8.06, 7.09, 6.67], [6.22, 8.59, 7.06], [9.83, 9.54, 4.07], [7.01, 10.32, 9.61], [4.93, 8.53, 4.96], [0.51, 4.55, 2.63], [4.79, 0.87, 10.1], [8.98, 0.98, 8.64], [1.1, 9.32, 2.41], [9.14, 9.16, 10.14], [7.48, 5.55, 8.56]], "Zr": [[1.42, 2.92, 4.4], [5.75, 5.82, 6.08], [7.11, 7.77, 3.66], [0.7, 7.78, 0.28], [4.04, 1.07, 4.78], [3.21, 9.63, 0.72], [5.64, 1.06, 7.75], [8.55, 2.97, 2.37]]}}, "density": {"method": "The volume that VASP's r²SCAN gave after the learned potential's quench.", "known_error": "Against 31 measured amorphous metals it was 3% high on average, and its root-mean-square error in a change was 9%.", "g_per_cm3": 8.49}}